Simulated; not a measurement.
{"fragment": "TiF", "formula": "TiF", "face": "γ-TiAl(110)", "about": "Part of a network of reactions for the thermal atomic layer deposition of TiAl on itself. The slab was cut from the crystal at rev-vdW-DF2's lattice (a = 2.808, c = 4.064 Å), and is 8.4 Å thick, with its lowest 57% of atoms held and Al outermost. Its indices are those of the usual four-atom cell, whose a is √2 times that one. In rev-vdW-DF2 it had the lowest surface energy, by only 1 to 3%, of 8 endings of 5 low-index faces that aren't polar, each in its smallest cell, at chemical potentials midway between those of the film's equilibria with its two neighbouring solids. In rev-vdW-DF2's tests of this slab with Cl, CO and an adatom, a finer k-mesh than the energies' moved an energy of adsorption by up to 0.02 eV (1.3%), a wider cell (where the site was the same) by 0.02 eV (1.4%), and more held layers by 0.09 eV (6.0%), where the percentages are of those energies' mean size. The film is taken to be this form of the crystal, though it may grow in another, or be amorphous. The clean slab has no moment in rev-vdW-DF2, but r²SCAN+rVV10 has a magnetic state that is 5 meV an atom lower, which isn't used.", "method": "Plane-wave PAW DFT. rev-vdW-DF2 made the structures and vibrations, from starts that learned potentials proposed, and r²SCAN+rVV10, optB88-vdW and RPBE are single points on those structures. optB88-vdW is close kin to rev-vdW-DF2, so their agreement shows little, and RPBE has no dispersion, so it binds large fragments too weakly. A star marks what is adsorbed. Each fragment is alone in its cell on a clean face, where a film that grows is crowded and rough. Energies are electronic, with no zero-point energy unless they say so. The slab is Al48Ti36, with its lowest 48 atoms held, in a cell of 1.37 nm² by 25 Å, with a dipole correction. Its k-mesh is 2×2 shifted for structures and 3×3 for energies, which are extrapolated from a Gaussian smearing of 0.2 eV. Each energy had a search for lower electronic states. rev-vdW-DF2's also tested for a magnet, and the other methods have spin only where it found one. Free molecules and solids were relaxed in rev-vdW-DF2 too, in cells and meshes of their own, and each method has one cutoff for them and the slab. Atoms count as bonded within 1.22 times the sum of their covalent radii plus 0.1 Å, and hollows of different stacking aren't told apart. Wavenumbers are with the slab held still, so by the reduced mass the stretch of a bond to one of its atoms is too low, by up to about half where that atom is much the lighter.", "search": "The learned potential PET-MAD relaxed 40 starts, which were made by docking it at random sites. It then tried 16 changes to the lowest. Another learned potential relaxed 48 more starts. DFT relaxed 2 of the proposed structures.", "known_errors": ["Against 9 binding energies of H, O and small molecules on Ru, Rh and Ir, derived from measurements, the mean absolute error was 0.33 eV (29% of the mean size) in rev-vdW-DF2, 0.49 (43%) in r²SCAN+rVV10, 0.33 (29%) in optB88-vdW and 0.29 (25%) in RPBE. In rev-vdW-DF2, all of them were too strong. RPBE's error is mostly that of NH₃ and two alkanes, which it binds too weakly or not at all. In rev-vdW-DF2, 7 differences between them of over 0.2 eV (0.61 on average) were 25% off, and 100% had the right sign. So rev-vdW-DF2 missed our pass mark (0.2 eV and 25%, with differences under 50% off and 85% right in sign). Trends between faces are barely tested. No measured case had a halogen, a precursor or a large ligand, or was on Mo or a compound.", "In all 26 whole reactions that were checked against tabulated enthalpies (of metal halides, carbonyls and RuO₄), all four methods put the way from the gaseous precursor to the film too far uphill, by a mean 1.6 to 1.9 eV a molecule (47% to 57% of the mean size). Their spread doesn't show this error, and how it's shared among the steps is unknown.", "A random 75 early fragments were searched again, about three times as hard and from another seed. In rev-vdW-DF2 that found a state over 0.1 eV lower (3% of a mean formation energy) in 6 of them, by at most 0.8 eV. The larger ones among them had had about 50 to 65 starts on PET-MAD, where later ones have 112."], "formation_energy_eV": {"reaction": "Ti(solid) + HF(g) → TiF* + 0.5 H2(g)", "rev-vdW-DF2": -1.64, "r²SCAN+rVV10": -1.76, "optB88-vdW": -1.74, "RPBE": -1.65, "range": "0.12 eV, 7% of their mean size (0.12 eV without RPBE)", "signs": "agree"}, "in_rev-vdW-DF2": {"bonded": "Ti to 4 Al and 1 Ti", "bonds_to_the_slab_Å": {"Ti1–Ti(s)": [2.65], "Ti1–Al(s)": [2.78, 2.79, 2.79, 2.79]}, "own_bonds_Å": {"Ti1–F2": 1.79}, "bader_charge_e": 0.42, "bader_charges_e": {"Ti1": 1.08, "F2": -0.66}, "work_function_eV": {"clean": 4.29, "with_it": 4.68}, "d_band_centre_of_the_bonded_atoms_when_clean_eV": 1.13, "moment_of_the_cell_μB": 0.74, "largest_move_of_a_slab_atom_Å": 0.14, "wavenumbers_cm-1": "53 71 135 152 185 664", "poses_and_their_eV_above_it_on_the_structures_mesh": [["Ti to 4 Al and 1 Ti", 0.0], ["Ti to 4 Al and 1 Ti; F to 1 Al", 0.04]], "structure_Å": "Ti1 0.00 0.00 1.19; F2 0.00 0.00 2.98; Ti(s) 0.00 0.00 -1.46; Al(s) 2.11 -1.40 0.03; Al(s) -2.11 -1.40 0.02; Al(s) 2.11 1.39 0.02; Al(s) -2.11 1.39 0.03"}, "doubts": ["Some of these results are doubtful; see the notes after them."], "notes_on_the_results": {"doubts": ["It has a moment, but r²SCAN+rVV10 would make the whole slab a magnet. So that method ran without spin, and its energy includes rev-vdW-DF2's change with spin, of -0.01 eV.", "It has a moment in RPBE that differs from rev-vdW-DF2's by over 2 μB, so that energy may include the slab's own magnetism."]}, "run_times": ["a search for a fragment's poses with the learned potential PET-MAD (86 atoms): 173 s on 16 vCPUs (Intel Xeon).", "relaxations with a learned potential, and not DFT (86 atoms): 5 s on one shared H100.", "rev-vdW-DF2 relaxation of a slab, 3 runs (84 to 86 atoms): 24 to 208 s each on 16 vCPUs (AMD EPYC).", "rev-vdW-DF2 single point on a slab, with a search for lower electronic states, 5 runs (84 to 86 atoms): 22 to 348 s each on 16 vCPUs (AMD EPYC).", "r²SCAN+rVV10 single point on a slab, with a search for lower electronic states, 2 runs (84 to 86 atoms): 85 to 187 s each on 16 vCPUs (AMD EPYC, Intel Xeon).", "optB88-vdW single point on a slab, with a search for lower electronic states, 2 runs (84 to 86 atoms): 35 to 276 s each on 16 vCPUs (AMD EPYC).", "RPBE single point on a slab, with a search for lower electronic states, 2 runs (84 to 86 atoms): 26 to 276 s each on 16 vCPUs (AMD EPYC).", "rev-vdW-DF2 force constants of an adsorbate by finite differences in the DFT code (86 atoms): 491 s on 16 vCPUs (AMD EPYC)."]}